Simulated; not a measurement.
{"formula": "CaRh2P2", "space_group": "P-3m1", "property": "relaxed structure and formation energy", "method": {"name": "r²SCAN", "program": "dft", "known_error": "On compounds other than oxides and halides in our tests, it missed measured formation enthalpies by 0.06 eV per atom and volumes by 1.6% on average. Its competing phases and elements may have used any of our builds. Put on one zero, their energies agreed within 0.13 meV per atom in nine of ten, but about one magnetic run in fifty ended in another state."}, "notes": ["A learned potential took the relaxation's first steps, and DFT finished it. No distortion of lower symmetry was looked for, except any that an order of spins or orbitals brings, so the crystal may be unstable against one.", "The hull is built from a list of measured and predicted phases of these elements, in the same method. Most of those were relaxed by a learned potential and then loosely by DFT, which in a few left the potential's cell as it was.", "In our tests the cohesive energies of 22 transition metals missed by 0.4 eV per atom on average, and a compound carries its elements' errors in proportion.", "The states at the Fermi level are averaged over about 0.1 eV.", "The formation energy is relative to fcc Ca, fcc Rh and black P (measured enthalpies usually start from red P or else from white P, which lies higher)."], "structure": {"cell": {"a": 3.898, "c": 6.681}, "sites": [["Ca", "1a", 0, 0, 0], ["Rh", "2d", "1/3", "2/3", 0.3659], ["P", "2d", "1/3", "2/3", 0.7159]], "relaxed_in": "r²SCAN", "before_relaxation": {"source": "a calculated one from the Open Quantum Materials Database", "space_group": "P-3m1", "cell": {"a": 3.929, "c": 6.679}, "sites": [["Ca", "1a", 0, 0, 0], ["Rh", "2d", "1/3", "2/3", 0.3648], ["P", "2d", "1/3", "2/3", 0.7184]]}}, "values": {"formation_energy_eV_per_atom": -1.051, "energy_above_hull_meV_per_atom": 49, "cohesive_energy_eV_per_atom": 5.0, "band_gap_eV": 0.0, "states_at_fermi_level_per_eV_per_atom": 0.53, "unenhanced_sommerfeld_coefficient_mJ_per_K2_per_mol_of_atoms": 1.25, "density_g_per_cm3": 5.81, "volume_Å3_per_atom": 17.58, "magnetic_order": "none", "dimensions_of_bonding": 3, "is_polar": false, "nearest_neighbours_Å": {"Rh–P": 2.32, "Ca–P": 2.94}, "neighbours": {"Ca": "6 P at 2.94 Å [CaP₆ octahedron, angles 83 to 97°]", "Rh": "4 P (3 at 2.32 and 1 at 2.34 Å) and 3 Rh at 2.88 Å [RhP₄ tetrahedron, angles 104 to 115°]", "P": "4 Rh (3 at 2.32 and 1 at 2.34 Å) and 3 Ca at 2.94 Å"}, "shortest_distances_of_other_pairs_Å": {"Ca–Rh": 3.32, "Ca–Ca": 3.9}, "lowest_mixture_of_other_formulas": [{"formula": "Ca4Rh8P7", "space_group": "P2_1/m", "share_of_atoms": 0.877, "formation_energy_eV_per_atom": -1.111, "structure_is_by_analogy": true}, {"formula": "RhP2", "space_group": "P2_1/c", "share_of_atoms": 0.092, "formation_energy_eV_per_atom": -0.741, "structure_is_from": "the Materials Project"}, {"formula": "CaP", "space_group": "P-62m", "share_of_atoms": 0.031, "formation_energy_eV_per_atom": -1.283, "structure_is_from": "the Materials Project"}], "energy_above_that_mixture_meV_per_atom": 31}, "measured": ["Measured on CaRh2P2 (I4/mmm): Sommerfeld coefficient 2.14 mJ/(K² mol of atoms) (by heat capacity, on single crystals)."], "notes_on_the_results": {"notes": ["Through its 6 P, Ca shares edges with 6 Ca and 6 Rh, and corners with 12 Rh. Through its 4 P, Rh shares edges with 3 Ca and 3 Rh, and corners with 6 Ca and 6 Rh (Rh–P–Rh 115°).", "The crystal lies 49 meV per atom above another structure of this formula, one built by analogy with a form of CaIr₂P₂, in space group P3_221. That structure has a formation energy of −1.100 eV per atom and 17.6 Å³ per atom, and is listed with 15 atoms in its primitive cell. On its own mesh of k-points, that structure's gap is 0.2 eV in r²SCAN (a full calculation, which looks between those k-points, may find it up to 1 eV narrower, or closed).", "No lower state came from starting with parallel or opposed spins."]}, "run_times": {"relaxation_and_ground_state": ["The learned potential PET-MAD, first guess at the structure, which DFT may not use (5 atoms): 13 s on 4 vCPUs (Intel Xeon).", "r²SCAN single point, 10 runs: from 7 s (5 atoms, 450 k-points, light settings) to 18 s (5 atoms, 576 k-points, light settings) on 4 vCPUs (Intel Xeon), summing to 1.9 min.", "r²SCAN single point, 2 runs (10 atoms, 288 k-points, spin-polarised, light settings): 6 to 12 s each on 16 vCPUs.", "r²SCAN relaxation (5 atoms, 450 k-points, 6 steps): 13 s on 4 vCPUs (Intel Xeon).", "r²SCAN single point with band energies (5 atoms, 600 k-points, bands at 320 k-points): 29 s on 4 vCPUs (Intel Xeon).", "Together these used 16 vCPU-minutes."]}}